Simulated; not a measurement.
{"formula": "ScOs2", "space_group": "P6_3/mmc", "property": "relaxed structure and ground state", "method": {"name": "optB86b-vdW", "program": "VASP 6.6.1", "in_general": "The crystal is relaxed with density functional theory in VASP, a plane-wave PAW code, using optB86b-vdW, a nonlocal van der Waals functional, with spin. DFT starts from a learned potential's guess (PET-MAD or PET-OMat) where that lies near the starting structure, and from the starting structure too where the guess goes far. A few collinear magnetic orders are tried wherever a moment survives, and the relaxation keeps the starting symmetry unless such an order lowers it. All this is at 0 K, for perfectly ordered crystals, without zero-point energy, spin–orbit coupling or a Hubbard U. VASP gives the energies, forces and stresses, and our own optimiser moves the atoms and the cell, with the stress corrected for the finite cutoff."}, "structure": {"cell": {"a": 5.192, "c": 8.484}, "sites": [["Sc", "4f", "1/3", "2/3", 0.0672], ["Os", "2a", 0, 0, 0], ["Os", "6h", 0.8266, 0.6532, 0.25]], "relaxed_in": "optB86b-vdW", "starting_structure": "a calculated one from the Materials Project", "before_relaxation": {"space_group": "P6_3/mmc", "cell": {"a": 5.177, "c": 8.597}, "sites": [["Sc", "4f", "1/3", "2/3", 0.067], ["Os", "2a", 0, 0, 0], ["Os", "6h", 0.8272, 0.6544, 0.25]]}}, "values": {"volume_Å3_per_atom": 16.51, "density_g_per_cm3": 14.26, "formation_energy_eV_per_atom": -0.382, "band_gap_eV": 0.0, "magnetic_order": "none"}, "notes_on_the_results": {"notes": ["Relaxed ScOs₂: space group P6_3/mmc, 12 atoms in the primitive cell, 16.51 Å³ per atom, 14.26 g/cm³", "Neighbours: Sc has 12 Os (6 at 3.02 and 6 at 3.05 Å) and 4 Sc (1 at 3.10 and 3 at 3.21 Å). Os1 has 6 Os at 2.63 Å and 6 Sc at 3.05 Å [icosahedron]. Os2 has 6 Os (2 at 2.49, 2 at 2.63 and 2 at 2.70 Å) and 6 Sc (4 at 3.02 and 2 at 3.05 Å) [icosahedron].", "Formation energy: −0.382 eV per atom, from hcp Sc (space group P6_3/mmc) and hcp Os (space group P6_3/mmc).", "Magnetism: no moments. No lower state came from starting with parallel or opposed spins.", "Band gap (optB86b-vdW): none, so it is a metal. The density of states at the Fermi level, averaged over about 0.1 eV, is 0.96 per eV per atom."]}, "run_times": {"this_calculation": ["VASP, optB86b-vdW single point, 10 runs (12 atoms): from 64 s (144 k-points, light settings) to 3.5 min (144 k-points, spin-polarised, light settings) on 16 vCPUs, summing to 22 min.", "The learned potential PET-OMat, finite-difference Hessian to precondition DFT's relaxation, 2 runs (12 atoms): 9 to 11 s each on 4 vCPUs (AMD EPYC).", "VASP, optB86b-vdW relaxation, 2 runs (12 atoms): 4.2 min (144 k-points, 3 steps) and 9.2 min (320 k-points, 4 steps) on 16 vCPUs.", "VASP, optB86b-vdW single point with band energies (12 atoms, 320 k-points, bands at 74 k-points): 4.5 min on 16 vCPUs (Intel Xeon).", "Together these used 11 vCPU-hours."]}}